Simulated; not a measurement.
{"material": "amorphous Ba₀.₇Hf₀.₃O₀.₇₉N₀.₃₄ on 4H-SiC", "family": "amorphous insulators on GaN and silicon carbide", "design": {"channel": "4H-SiC", "host": "Ba", "guest": "Hf", "share": 0.3, "nitrogen": 0.3}, "what": "one cell of amorphous Ba₀.₇Hf₀.₃O₀.₇₉N₀.₃₄", "formula": "Ba30Hf13N14O35", "method": "Quenched from the melt with the learned potential PET-MAD, which also gave the vibrations, and relaxed with its cell in r²SCAN (our DFT code). The gap with vibrations is from one snapshot, so its difference from the gap at rest is noisy. A gap is at Γ. It passes over one filled level for every 20 anions, and up to as many empty ones that are spread over fewer than ten atoms. The optical permittivity is from r²SCAN in VASP.", "check_against_measurements": {"summary": "Barriers for holes were compared with 18 photoemission values from three groups, mostly of simple oxides on GaN. A change of insulator within one group's values was 0.63 eV off, against 1.03 eV for predicting no change, but among the metal oxides alone it was hardly better than predicting no change. Barriers for electrons failed the same check (1.6 eV off, no better than no change), and oxynitrides, the interface's own dipole and the other properties are unchecked.", "properties": {"barrier for holes": {"bar": "missed, with an error in a change of 0.63 eV, where 0.5 was allowed and predicting no change gives 1.03", "least_change_taken_as_resolved": "0.65 eV"}}, "failed": {"barrier for electrons": "an error in a change of 1.63 eV, against a bar of 0.50 and 1.60 for predicting no change"}}, "known_limit": "Against 12 measured cases on GaN and SiC, ten of this method's conduction edges were within about 0.8 eV, as often high as low. MgO's was about 3 eV too low, and that of an oxide of Al and Ti 1.5 eV too high. So a change in the barrier for electrons between insulators was no better than predicting none.", "caveats": ["By our own rule, a cell is partly crystallised if its cations' strongest Bragg peak is over half a perfect crystal's. Glassy ones have 0.15 to 0.4 of it, and some lie between.", "The hybrid's gaps of these glasses can miss those of real films by about 2 eV either way. Silica's is 9.9 eV against a measured 8.9 (Afanas'ev and Stesmans, 2000), and MgO's barriers on GaN are 2.3 eV for holes and 0.1 for electrons, against a measured 1.2 and 2.8 (Supardan and colleagues, 2019)."], "quench_ps": 13.8, "partly_crystallised": false, "gap_ev": {"r2scan": 1.864, "hse06": 2.573, "dielectric_dependent_pbe0": 3.289, "dielectric_dependent_pbe0_with_vibrations": 3.081}, "cations": {"Ba": {"anions_around": 4.9, "median_bond_angstrom": 2.673}, "Hf": {"anions_around": 4.462, "median_bond_angstrom": 2.025}}, "largest_force_left_ev_angstrom": 0.04, "structure_from_learned_potential": {"lattice_angstrom": [[12.571, 0.0, 0.0], [0.0, 12.571, 0.0], [0.0, 0.0, 12.571]], "sites_fractional": [["Hf", 0.5655, 0.6673, 0.8887], ["Ba", 0.7895, 0.6626, 0.6676], ["Hf", 0.821, 0.9372, 0.7014], ["N", 0.9323, 0.0835, 0.0849], ["Ba", 0.5899, 0.3989, 0.7611], ["Hf", 0.6731, 0.2513, 0.2856], ["N", 0.6762, 0.728, 0.0003], ["O", 0.1408, 0.643, 0.0847], ["Ba", 0.8575, 0.5978, 0.0373], ["Hf", 0.3487, 0.4553, 0.9248], ["Ba", 0.5409, 0.8971, 0.6864], ["Ba", 0.0698, 0.4207, 0.8116], ["N", 0.9245, 0.8485, 0.9717], ["N", 0.2285, 0.1481, 0.3066], ["Ba", 0.031, 0.8129, 0.1581], ["Ba", 0.3217, 0.4134, 0.6357], ["O", 0.5502, 0.0752, 0.8308], ["Ba", 0.5917, 0.5158, 0.1484], ["N", 0.7012, 0.9414, 0.0717], ["O", 0.975, 0.143, 0.5247], ["O", 0.414, 0.3307, 0.8536], ["Hf", 0.6355, 0.808, 0.151], ["Ba", 0.472, 0.9397, 0.9666], ["Hf", 0.9539, 0.0094, 0.9449], ["O", 0.6443, 0.9005, 0.2904], ["Ba", 0.4259, 0.178, 0.4874], ["Ba", 0.8122, 0.7506, 0.3532], ["O", 0.1021, 0.4434, 0.2471], ["N", 0.2037, 0.8451, 0.6698], ["Hf", 0.12, 0.4878, 0.0965], ["O", 0.4823, 0.8321, 0.1425], ["Ba", 0.1006, 0.0656, 0.6762], ["Ba", 0.2268, 0.5611, 0.3644], ["O", 0.7973, 0.8554, 0.5652], ["Ba", 0.4836, 0.7707, 0.3656], ["O", 0.6933, 0.167, 0.1384], ["N", 0.2579, 0.4208, 0.0522], ["Ba", 0.0698, 0.7646, 0.8315], ["O", 0.3994, 0.6079, 0.2789], ["O", 0.3866, 0.1153, 0.0364], ["O", 0.8788, 0.9309, 0.2699], ["N", 0.1692, 0.9449, 0.4556], ["Hf", 0.7649, 0.8617, 0.9446], ["Ba", 0.8458, 0.2868, 0.0222], ["O", 0.2193, 0.2476, 0.6616], ["O", 0.2003, 0.9333, 0.1868], ["N", 0.4726, 0.5526, 0.9618], ["Hf", 0.699, 0.1217, 0.8064], ["Hf", 0.2973, 0.9104, 0.5594], ["Ba", 0.3435, 0.6812, 0.0999], ["O", 0.8129, 0.1426, 0.3035], ["Ba", 0.1891, 0.1098, 0.0788], ["Ba", 0.0393, 0.8147, 0.5421], ["O", 0.6331, 0.5956, 0.7658], ["O", 0.0965, 0.0531, 0.8911], ["O", 0.0031, 0.4418, 0.9997], ["O", 0.9153, 0.6537, 0.2158], ["O", 0.9711, 0.9074, 0.7136], ["O", 0.5078, 0.3449, 0.5843], ["Ba", 0.3228, 0.3233, 0.2321], ["Ba", 0.347, 0.148, 0.8008], ["O", 0.7309, 0.3598, 0.3892], ["O", 0.252, 0.5135, 0.8159], ["Ba", 0.8952, 0.4717, 0.3041], ["Ba", 0.7327, 0.011, 0.4357], ["Ba", 0.8261, 0.2646, 0.5587], ["Ba", 0.0041, 0.0816, 0.3358], ["N", 0.4695, 0.7819, 0.8363], ["Ba", 0.1351, 0.2803, 0.4776], ["O", 0.7335, 0.8315, 0.7816], ["O", 0.3735, 0.0313, 0.6289], ["O", 0.6527, 0.6817, 0.25], ["Ba", 0.3222, 0.6875, 0.7112], ["O", 0.9288, 0.6249, 0.4842], ["O", 0.7793, 0.4375, 0.1363], ["Ba", 0.5389, 0.2473, 0.0215], ["O", 0.7377, 0.0739, 0.6542], ["O", 0.4091, 0.7946, 0.5567], ["N", 0.5382, 0.3241, 0.2313], ["Hf", 0.0204, 0.546, 0.585], ["N", 0.9831, 0.6013, 0.7296], ["Ba", 0.5048, 0.0435, 0.2228], ["N", 0.814, 0.0201, 0.8603], ["N", 0.7224, 0.2695, 0.8489], ["Ba", 0.5314, 0.4475, 0.4176], ["O", 0.3957, 0.9631, 0.3808], ["O", 0.9856, 0.3936, 0.5774], ["Hf", 0.2502, 0.9925, 0.3257], ["O", 0.1746, 0.5649, 0.5602], ["O", 0.5972, 0.1488, 0.3807], ["Hf", 0.8016, 0.0383, 0.1674], ["O", 0.3184, 0.3905, 0.4278]]}, "structure_after_r2scan": {"lattice_angstrom": [[12.587, -0.03, -0.16], [-0.03, 12.683, -0.062], [-0.16, -0.062, 12.522]], "sites_fractional": [["Hf", 0.5634, 0.669, 0.8892], ["Ba", 0.785, 0.6639, 0.6684], ["Hf", 0.8191, 0.9367, 0.7027], ["N", 0.9294, 0.0858, 0.0892], ["Ba", 0.5928, 0.3989, 0.7654], ["Hf", 0.6716, 0.2493, 0.2898], ["N", 0.6779, 0.7285, 0.0016], ["O", 0.1403, 0.641, 0.0946], ["Ba", 0.8576, 0.5988, 0.0356], ["Hf", 0.3486, 0.4571, 0.9259], ["Ba", 0.5398, 0.8931, 0.6829], ["Ba", 0.0664, 0.4266, 0.8133], ["N", 0.9247, 0.851, 0.9742], ["N", 0.2313, 0.1418, 0.3073], ["Ba", 0.0321, 0.8131, 0.1628], ["Ba", 0.3235, 0.4109, 0.6369], ["O", 0.5534, 0.0714, 0.8255], ["Ba", 0.5904, 0.5172, 0.1534], ["N", 0.7001, 0.9418, 0.0716], ["O", 0.9855, 0.145, 0.5241], ["O", 0.4155, 0.3354, 0.8539], ["Hf", 0.6355, 0.8091, 0.1506], ["Ba", 0.4713, 0.9413, 0.965], ["Hf", 0.9517, 0.0108, 0.9493], ["O", 0.6449, 0.9031, 0.2897], ["Ba", 0.4199, 0.1727, 0.4876], ["Ba", 0.8129, 0.7551, 0.3542], ["O", 0.1033, 0.4398, 0.2496], ["N", 0.1987, 0.8473, 0.6644], ["Hf", 0.1204, 0.487, 0.1004], ["O", 0.4828, 0.8319, 0.1395], ["Ba", 0.1047, 0.0658, 0.677], ["Ba", 0.2297, 0.5644, 0.3665], ["O", 0.7889, 0.8536, 0.5665], ["Ba", 0.4863, 0.7723, 0.3657], ["O", 0.6907, 0.1659, 0.143], ["N", 0.2576, 0.4245, 0.0526], ["Ba", 0.0694, 0.7728, 0.8309], ["O", 0.4014, 0.6092, 0.2809], ["O", 0.3888, 0.1177, 0.0281], ["O", 0.8787, 0.9324, 0.2714], ["N", 0.1683, 0.9288, 0.4395], ["Hf", 0.7644, 0.8614, 0.9458], ["Ba", 0.8484, 0.2885, 0.0294], ["O", 0.2322, 0.2399, 0.6479], ["O", 0.2088, 0.9308, 0.173], ["N", 0.4697, 0.5586, 0.964], ["Hf", 0.7007, 0.1217, 0.8049], ["Hf", 0.294, 0.9046, 0.5537], ["Ba", 0.3423, 0.6829, 0.1008], ["O", 0.8129, 0.1443, 0.3103], ["Ba", 0.1946, 0.1089, 0.0737], ["Ba", 0.0334, 0.8146, 0.5394], ["O", 0.629, 0.5958, 0.7667], ["O", 0.0911, 0.0551, 0.8926], ["O", 0.0023, 0.4419, 0.0016], ["O", 0.9148, 0.6565, 0.218], ["O", 0.9692, 0.9102, 0.7108], ["O", 0.5075, 0.342, 0.5894], ["Ba", 0.3221, 0.3194, 0.2324], ["Ba", 0.3577, 0.1495, 0.7951], ["O", 0.733, 0.3609, 0.39], ["O", 0.2523, 0.5122, 0.8144], ["Ba", 0.8932, 0.4766, 0.3041], ["Ba", 0.7324, 0.0118, 0.4379], ["Ba", 0.8315, 0.2611, 0.5524], ["Ba", 0.0083, 0.0791, 0.3358], ["N", 0.4689, 0.7834, 0.8337], ["Ba", 0.1348, 0.2859, 0.472], ["O", 0.734, 0.8297, 0.7818], ["O", 0.3723, 0.0247, 0.6251], ["O", 0.6523, 0.6854, 0.252], ["Ba", 0.3152, 0.6867, 0.7095], ["O", 0.9203, 0.621, 0.4866], ["O", 0.7785, 0.4438, 0.1335], ["Ba", 0.5425, 0.2482, 0.0227], ["O", 0.7423, 0.0749, 0.6535], ["O", 0.4027, 0.7888, 0.5542], ["N", 0.537, 0.324, 0.2332], ["Hf", 0.0176, 0.5473, 0.5866], ["N", 0.9837, 0.6059, 0.7306], ["Ba", 0.505, 0.0427, 0.2234], ["N", 0.8119, 0.0185, 0.8616], ["N", 0.7242, 0.2669, 0.8549], ["Ba", 0.5289, 0.4411, 0.4196], ["O", 0.3975, 0.9623, 0.3795], ["O", 0.9878, 0.3947, 0.5865], ["Hf", 0.2532, 0.9864, 0.3177], ["O", 0.1706, 0.5665, 0.5599], ["O", 0.5963, 0.1494, 0.3839], ["Hf", 0.7999, 0.0395, 0.1701], ["O", 0.3197, 0.3914, 0.4264]]}, "run_times": ["r²SCAN and HSE06 on the channel's crystal in our DFT code (8 atoms): 8 s on 16 vCPUs (Intel Xeon).", "melt, quench and vibrations of the glass with PET-MAD, 6 runs (92 atoms): 1,014 to 1,491 s each on 4 vCPUs (AMD EPYC, Intel Xeon).", "r²SCAN relaxation of the glass in our DFT code, 6 runs (92 atoms): 369 to 1,462 s each on 16 vCPUs (Intel Xeon).", "levels of the glass in our DFT code, once with HSE06 and twice with dielectric-dependent PBE0, 6 runs (92 atoms): 585 to 934 s each on 16 vCPUs (Intel Xeon).", "melt and quench of the insulator on the channel with PET-MAD, 10 runs (270 atoms): 1,152 to 1,790 s each on 16 vCPUs (AMD EPYC, Intel Xeon).", "r²SCAN relaxation of the stack in our DFT code, 10 runs (366 atoms): 453 to 1,149 s each on 16 vCPUs (Intel Xeon)."]}